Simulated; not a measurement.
{"formula": "GdHS", "space_group": "P-6m2", "property": "altermagnetism and spin splitting", "method": {"name": "r²SCAN", "program": "dft", "known_error": "Its classing of a given order agreed with a second analysis for all 137 antiferromagnets in our tests, so it is as sure as the calculated order and structure."}, "notes": ["These values belong to the calculated collinear order, which may well not be the real one, and another order would have others.", "In the calculated order, spins are opposed in half of the Gd–Gd pairs at 3.79 Å and in 2/3 at 5.36 Å. The real crystal's pattern can be another.", "The remaining notes are on the crystal's structure and ground state.", "The gap in r²SCAN is typically 20 to 30% too narrow, by our tests.", "r²SCAN can choose the wrong magnetic order, or give one to a crystal that really has none."], "values": {"is_altermagnet": false, "largest_spin_moment_within_a_sphere_μB": 6.84}, "structure": {"cell": {"a": 3.792, "c": 3.784}, "sites": [["Gd", "1a", 0, 0, 0], ["H", "1c", "1/3", "2/3", 0], ["S", "1f", "2/3", "1/3", 0.5]], "relaxed_in": "r²SCAN", "starting_structure": "a calculated one from the Open Quantum Materials Database"}, "ground_state": {"method": "r²SCAN", "program": "dft", "energy_above_hull_meV_per_atom": 0, "magnetic_order": "antiferromagnetic"}, "notes_on_the_results": {"notes": ["It isn't an altermagnet, since a translation takes one spin's atoms to the other's, which makes the two spins' bands the same at every k-point. None of the orders that were searched is one."]}}